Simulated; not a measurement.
{"formula": "K4VBr6", "space_group": "R-3c", "property": "refractive index and optical absorption", "method": {"name": "r²SCAN+U+rVV10 by independent particles, moved to HSE06's gap, without excitons, local fields, phonons or spin–orbit coupling", "program": "dft", "known_error": "We have no test on magnets, and in our tests on 54 other crystals with direct gaps over 1.2 eV, it missed the refractive index measured below the gap by 3% on average."}, "notes": ["In a magnet one shift for all transitions is crude, and those within an ion's own shell, which colour many such crystals, are missing.", "The onsets share the error of HSE06's gap. In our tests on 44 magnetic insulators of 3d metals, HSE06 missed the measured gap, mostly an edge of absorption, by 0.7 eV on average, and was usually too wide.", "Coordinates of k are in the reciprocal axes of the conventional cell.", "The remaining notes are on the crystal's structure and ground state.", "In our tests on five chlorides and bromides, the gap in r²SCAN with a U was up to 1.5 eV too narrow.", "r²SCAN+U+rVV10 can choose the wrong magnetic order, or give one to a crystal that really has none."], "caution": "The crystal's structure or ground state is in some doubt; see the notes after the results.", "values": {"refractive_index_at_long_wavelengths": 1.71, "electronic_permittivity": 2.92, "refractive_index_at_589_nm": 1.74, "refractive_index_at_589_nm_by_polarisation": {"across c": 1.73, "along c": 1.74}, "birefringence_at_long_wavelengths": 0.005, "birefringence_at_589_nm": 0.006, "abbe_number": 36, "onset_of_direct_absorption_at_1_per_μm_eV": 4.26, "onset_above_band_gap_eV": 0.05, "onset_of_direct_absorption_at_10_per_μm_eV": 5.78, "direct_absorption_at_589_nm_per_μm": 0, "efficiency_of_an_ideal_solar_cell_0.5_μm_thick_by_direct_absorption_percent": 0.0}, "structure": {"cell": {"a": 12.45, "c": 15.421}, "sites": [["K", "6a", 0, 0, 0.25], ["K", "18e", 0.3789, 0, 0.25], ["V", "6b", 0, 0, 0], ["Br", "36f", 0.0325, 0.1902, 0.3997]], "relaxed_in": "r²SCAN+U+rVV10 (U = 1 eV on V)", "starting_structure": "a guess, made by putting other elements into another crystal's structure, and relaxing or resizing it with learned potentials"}, "ground_state": {"method": "r²SCAN+U+rVV10", "program": "dft", "energy_above_hull_meV_per_atom": 0, "magnetic_order": "antiferromagnetic", "kind_of_order_is_decided_in_this_method": false}, "notes_on_the_results": {"notes": ["Every transition is moved up by 0.90 eV, which makes the least direct gap 4.23 eV, as in HSE06. That is also its band gap, to within 0.02 eV.", "The transition across r²SCAN+U+rVV10's least direct gap, at the zone-boundary point k = (0.5, 0, 0.5), is forbidden or nearly so: its Kane energy 2|p|²/m is under 0.01 eV. The first transition at that point whose mean Kane energy is 1 eV or more lies 2.63 eV higher.", "Up to 11 eV, the mean ε₂, smoothed by 0.1 eV, has peaks of 1.4 at 6.2 eV, 3.0 at 7.6 eV, 3.6 at 8.6 eV and 3.9 at 10.6 eV.", "The remaining notes are on the crystal's structure and ground state.", "The magnetic order is undecided, since the lowest states are too close to rank with confidence. The spins lie 7.6 Å or more apart and hardly couple, so they would be paramagnetic at all but the lowest temperatures.", "The gap depends on the order: in r²SCAN+U+rVV10 and on the same k-points, another state, with a net moment of 3.0 μB per formula unit, has a gap that is 0.09 eV narrower."]}, "run_times": {"this_property": ["HSE06 single point with band energies (22 atoms, 3×3×3 k-mesh, bands at 3 k-points, spin-polarised): 1.7 min on 32 vCPUs (Intel Xeon).", "r²SCAN+U+rVV10 single point with independent-particle optics (22 atoms, 54 k-points, 221 bands, k·p interpolation between the k-points, spin-polarised): 2.1 min on 16 vCPUs (Intel Xeon).", "r²SCAN+U+rVV10 single point with independent-particle optics (22 atoms, 54 k-points, 1 k-point for the optics, 60 empty bands, spin-polarised): 87 s on 16 vCPUs (AMD EPYC).", "Together these used 1.8 vCPU-hours."]}}